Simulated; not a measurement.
{"formula": "Cu4Al", "space_group": "P2_13", "property": "Seebeck coefficient against doping and temperature", "of": {"carriers": "electrons"}, "method": {"name": "Boltzmann equation at a constant relaxation time, on r²SCAN's bands with spin–orbit coupling", "program": "The DFT code and BoltzTraP2 26.3.1", "known_error": "In our tests on six undoped semimetals at 300 K, it had the wrong sign in four, and missed the measured coefficients by 9 to 177 μV/K. In later tests with the DFT code on ScAs and WSi₂, whose bands overlap by over 1 eV, it had the right signs, and missed their small coefficients by up to 7 μV/K. Our only test on a doped crystal whose bands overlap by over 0.1 eV in r²SCAN was Cu₃SbSe₄, which is really a semiconductor, and there it missed measured coefficients by up to 340 μV/K."}, "notes": ["Each mass is that of one parabolic band with as many electrons and the same conductivity or Seebeck coefficient. Those are of the electrons alone, and count the undoped crystal's own among them.", "While one sign of carrier conducts, the coefficient depends on how the relaxation time changes with energy, and not on its length. The second set of values has scattering in proportion to the density of states, which in doped crystals missed measurements by more, nearly always falling short, and sometimes had the wrong sign. Among undoped semimetals it had the measured sign in CoSi, NbP, NbAs, TaAs and ScAs, but on r²SCAN's bands not in Fe₂VAl.", "Doping only moves the Fermi level in the static crystal's bands, which is crude at 10²¹ per cm³. Phonon drag and polarons are left out, and whether the crystal can be so doped or so heated isn't calculated.", "The remaining notes are on the crystal's structure and ground state.", "A real form can lie above another if it is made at high pressure or temperature. DFT can also misrank two forms, as r²SCAN puts rutile above anatase, and hcp Co above bcc."], "caution": "Some of these results are doubtful; see the notes after them.", "values": {"net_doping_per_cm3": [1e+18, 1e+19, 1e+20, 1e+21], "seebeck_coefficient_microvolt_per_K": {"300 K": [4, 4, 4, 1], "600 K": [4, 4, 4, 1], "900 K": [3, 3, 3, 0]}, "seebeck_coefficient_with_scattering_by_density_of_states_microvolt_per_K": {"300 K": [-24, -24, -23, -17], "600 K": [-34, -34, -34, -31], "900 K": [-39, -39, -39, -37]}, "conductivity_over_relaxation_time_1e18_per_ohm_m_s": {"300 K": [310, 310, 310, 300], "600 K": [310, 310, 310, 310], "900 K": [320, 320, 320, 320]}, "undoped_seebeck_coefficient_microvolt_per_K": {"300 K": 4, "600 K": 4, "900 K": 3}, "undoped_seebeck_coefficient_with_scattering_by_density_of_states_microvolt_per_K": {"300 K": -24, "600 K": -34, "900 K": -39}, "undoped_conductivity_over_relaxation_time_1e18_per_ohm_m_s": {"300 K": 310, "600 K": 310, "900 K": 320}, "undoped_carriers_of_each_sign_per_cm3": {"300 K": 3.1e+21, "600 K": 3.1e+21, "900 K": 3.1e+21}, "fermi_level_above_the_conduction_band_bottom_eV": {"300 K": [0.37, 0.37, 0.38, 0.43], "600 K": [0.39, 0.39, 0.39, 0.43], "900 K": [0.4, 0.4, 0.4, 0.45]}, "conductivity_mass_in_electron_masses": {"300 K": [0.63, 0.63, 0.63, 0.65], "600 K": [0.61, 0.61, 0.61, 0.62], "900 K": [0.59, 0.59, 0.59, 0.6]}, "seebeck_mass_in_electron_masses": {"300 K": [1.1, 1.1, 1.1, 1.3], "600 K": [1.3, 1.3, 1.3, 1.4], "900 K": [1.4, 1.4, 1.4, 1.4]}, "highest_power_factor_over_relaxation_time_1e10_W_per_m_K2_s": {"900 K": 0.0015}, "doping_at_that_power_factor_per_cm3": {"900 K": 1e+21}, "seebeck_coefficient_at_that_power_factor_microvolt_per_K": {"900 K": 0}, "overlap_of_these_bands_eV": 1.1}, "structure": {"cell": {"a": 6.246}, "sites": [["Cu", "4a", 0.0587, 0.0587, 0.0587], ["Cu", "12b", 0.0493, 0.8748, 0.7023], ["Al", "4a", 0.6898, 0.6898, 0.6898]], "relaxed_in": "r²SCAN", "starting_structure": "a calculated one from the Materials Project"}, "ground_state": {"method": "r²SCAN", "program": "dft", "energy_above_hull_meV_per_atom": 39, "magnetic_order": "none"}, "notes_on_the_results": {"notes": ["The undoped crystal's own electrons and holes change the coefficient by 10 μV/K or more up to 10²¹ per cm³ at 300 K, up to 10²¹ at 600 K and up to 10²¹ at 900 K, and the second set's often at heavier doping and lower temperature too. Those values, of which some even have their sign reversed, hang on the overlap, and on giving electrons and holes the same relaxation time. r²SCAN can close a real gap. HSE06 gives these bands no gap.", "The bands have an overlap of 1.10 eV, against an overlap of 1.02 eV without spin–orbit coupling. A narrow gap or an overlap can change much with the method, and these results with it.", "Within 0.3 eV of their bottom, the conduction bands have minima at a point near k = (0.37, 0, 0.22) (12 valleys), at Γ (one valley, shared by 2 bands, 0.07 eV higher), at a point near k = (0.37, 0.2, 0) (12 valleys, 0.10 eV higher) and at a point near k = (0.3, 0.1, 0.1) (24 valleys, 0.17 eV higher). Here k is in the reciprocal axes of the conventional cell. Valleys with a barrier of under 15 meV between them count as one.", "BoltzTraP2 interpolated the bands from 622 k-points that symmetry leaves distinct, and misses further points in and around the overlap by about 9 meV.", "If the real crystal has a gap, even HSE06 may leave it too narrow or closed, since the structure was relaxed without one, which can move the bonds that set it.", "The undoped values hang on the overlap, and the coefficient above all on the assumption that electrons and holes have the same relaxation time. At 300, 600 and 900 K the two sets disagree even in its sign, so the bands alone don't settle it.", "The highest power factor is sought among the dopings of 10¹⁷ to 10²¹ per cm³ that give the coefficient the carriers' own sign, and leave the Fermi level within 0.5 eV of the overlap. At 900 K it is still rising at one of those limits. At 300 and 600 K there is no such doping. At 900 K its coefficient is under 100 μV/K in size, so the carriers' own conduction of heat would leave a poor thermoelectric.", "The remaining notes are on the crystal's structure and ground state.", "Another structure of this formula, one built by analogy with a form of CuAu₃Al, in space group P2_1/m, lies 38 meV per atom below the crystal."]}, "run_times": {"this_property": ["r²SCAN+SOC single point with band energies, 7 runs (20 atoms, 250 k-points): from 67 s (bands at 22 k-points) to 5.0 min (bands at 125 k-points) on 16 vCPUs, summing to 19 min.", "BoltzTraP2, band interpolation and Boltzmann transport (20 atoms, 26 bands, 622 irreducible k-points): 23 s on 4 vCPUs (Intel Xeon).", "BoltzTraP2, band interpolation and search for valleys (20 atoms, 26 bands, 622 irreducible k-points): 17 s on 4 vCPUs (Intel Xeon).", "Together these used 5.2 vCPU-hours."]}}